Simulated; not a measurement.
{"material": "P6₃/m Nb₃Te₄(10-10) on I4₁/amd Sn(110)", "family": "joints between two conductors", "design": {"substrate": "Sn", "film": "Nb3Te4", "fit": 1}, "method": "One abrupt interface between two stoichiometric slabs in vacuum, at 0 K, with the film strained to the substrate. Indices are on the axes of each space group's standard setting. Each crystal was relaxed beforehand in r²SCAN+rVV10 in VASP. The learned potential PET-MAD ranked its faces and endings, and with D3 chose the arrangement, and but for magnetic metals and some other magnets set the film's thinning and inner displacements and each slab's far face, which DFT holds as they are. r²SCAN+rVV10 in our DFT code (PAW, 480 eV, dipole correction) relaxed up to 6 Å on each side of the interface, and the same atoms of each slab alone, for up to three pairs of endings. The values are those of the pair with the highest work of separation less the cost of its two cuts, which is the potential's less what the bare slabs gain in DFT.", "check_against_measurements": {"summary": "The works were compared with published values for 30 pairs. The 6 pairs of solid elements, whose values rest on estimated surface energies, were 0.27 J/m² off (root mean square), but the 24 of a metal on a carbide, nitride or boride, mostly measured as liquid drops and then raised by 28% (the median by which the solid metals' calculated surface energies exceed their liquids' measured surface tensions), were 1.3 J/m² too high on average, and their differences hardly beat predicting none (1.15 against 1.26 J/m²). The work functions of 41 faces, nearly all of elements, were 0.31 eV off, and 0.11 eV too low on average. Works between other compounds, and the distance, are unchecked. About a fifth of the library was added after this comparison: most of its magnets, ordered alloys and semimetals, every crystal of over 24 atoms, and those with Pr, Nd or a noble gas.", "properties": {"work of separation": {"bar": "missed, with an error in a change of 1.18 J/m², against a bar of 0.45 and 1.44 for predicting no change", "least_change_taken_as_resolved": "1.45 J/m²"}, "contact potential": {"bar": "missed, with an error in a change of 0.41 eV, against a bar of 0.30 and 0.82 for predicting no change", "least_change_taken_as_resolved": "0.45 eV"}}}, "warnings": ["Nothing tests how far the two crystals would react in time, or whether this interface could be grown. Other faces, endings or oxygen contents can give very different values."], "caution": "Some of these results are doubtful; see the notes after them.", "substrate": {"formula": "Sn", "space_group": "I4_1/amd", "lattice_lengths_A": [5.836, 5.836, 3.185], "face": "(110)", "cells_in_the_ending": 1, "outer_planes_before_relaxing": "Sn, Sn at 2.1 Å", "bare_work_function_eV": 4.55}, "film": {"formula": "Nb3Te4", "space_group": "P6_3/m", "lattice_lengths_A": [10.752, 10.752, 3.648], "face": "(10-10)", "cells_in_the_ending": 1, "outer_planes_before_relaxing": "Nb, Te at 0.3 Å, Te at 1.5 Å, Nb at 1.9 Å", "on_the_relaxed_bare_face": "each element's outermost atom lies at a depth of 0.0 Å for Nb and 0.0 Å for Te", "note": "The lattice lengths are the unstrained crystal's, and the bare levels the strained film's.", "bare_work_function_eV": 3.72}, "fit": "4 cells of Nb₃Te₄(10-10) on 12 of Sn(110), with [1-21-6] along [001], in 157.7 Å² and 184 atoms; the film is strained by +2.5% and −2.0% in the plane and −0.3% along its normal", "values": {"work_of_separation_J_per_m2": 1.1, "shortest_distance_across_A": 2.83, "contact_potential_eV": -0.84}, "standard_errors": {}, "definitions": {"work_of_separation_J_per_m2": "The energy to part the interface into two relaxed slabs, with the film still strained.", "shortest_distance_across_A": "The shortest distance between an atom of the substrate and one of the film.", "contact_potential_eV": "The film's work function less the substrate's, on the bare faces that join."}, "search": ["the learned potential PET-MAD, with D3's dispersion, relaxed 32 placings of 2 pairs of endings, and has a work of separation of 1.13 J/m² for this one", "Sn ends, before relaxing and in one cell of its face, in Sn, Sn at 2.1 Å", "Nb₃Te₄ ends, before relaxing and in one cell of its face, in Nb, Te at 0.3 Å, Te at 1.5 Å, Nb at 1.9 Å"], "other_endings": ["in the same DFT with Nb₃Te₄ ending in Te, Te₂ at 0.6 Å, Nb at 1.1 Å, Nb₂ at 2.1 Å, which ranks 0.54 J/m² behind: contact potential +0.20 eV and work of separation 0.57 J/m², with a bare work function of 4.75 eV for Nb₃Te₄ and Te–Sn nearest across (its joined cell's furthest atom, of Sn, moved 1.87 Å; less sure, for a rearranged joined cell and a slab that may have changed form)"], "bonding": "shortest distance across 2.83 Å (Nb–Sn, the film's atom first); contacts within 1.17 times their covalent radii and 0.7 Å of both atoms' shortest: Nb–Sn 7.0 per nm² at 2.83–3.12 Å, Te–Sn 1.3 per nm² at 2.99–3.03 Å", "structure": {"cell_A": [[-12.741, 0.0, 0.0], [4.778, -12.381, 0.0], [0.0, 0.0, 43.2]], "symbols": "Sn Sn Sn Sn Sn Sn Sn Sn Sn Sn Sn Sn Sn Sn Sn Sn Sn Sn Sn Sn Sn Sn Sn Sn Sn Sn Sn Sn Sn Sn Sn Sn Sn Sn Sn Sn Sn Sn Sn Sn Sn Sn Sn Sn Sn Sn Sn Sn Sn Sn Sn Sn Sn Sn Sn Sn Sn Sn Sn Sn Sn Sn Sn Sn Sn Sn Sn Sn Sn Sn Sn Sn Te Te Te Nb Nb Nb Nb Te Te Te Nb Te Te Nb Te Te Te Nb Nb Nb Nb Te Te Te Nb Te Te Nb Te Te Te Nb Nb Nb Nb Te Te Te Nb Te Te Nb Te Te Te Nb Nb Nb Nb Te Te Te Nb Te Te Nb Te Te Te Nb Nb Nb Nb Te Te Te Nb Te Te Nb Te Te Te Nb Nb Nb Nb Te Te Te Nb Te Te Nb Te Te Te Nb Nb Nb Nb Te Te Te Nb Te Te Nb Te Te Te Nb Nb Nb Nb Te Te Te Nb Te Te Nb", "substrate_atoms": 72, "positions_from_the_learned_potential_A": [[-3.18, -12.38, 6.94], [-3.97, -10.31, 8.93], [-4.77, -12.38, 11.06], [-2.77, -10.39, 13.22], [-8.0, -0.21, 15.4], [-4.5, -10.59, 17.4], [-6.37, -4.12, 6.94], [-7.16, -2.06, 8.93], [-7.95, -4.12, 11.06], [-6.02, -2.18, 13.05], [-6.15, -4.56, 14.8], [-7.31, -2.72, 16.96], [0.0, -12.38, 6.94], [-0.79, -10.31, 8.93], [-1.58, -12.38, 11.06], [0.37, -10.44, 13.05], [-4.72, -0.33, 15.04], [-1.26, -10.66, 16.83], [-4.77, -8.25, 6.94], [-5.56, -6.19, 8.93], [-6.36, -8.25, 11.06], [-4.29, -6.34, 13.16], [-4.67, -8.29, 15.52], [-5.89, -5.94, 17.32], [-3.18, -4.12, 6.94], [-3.97, -2.06, 8.93], [-4.77, -4.12, 11.06], [-2.78, -2.23, 13.08], [-2.94, -4.2, 15.34], [-4.22, -2.27, 17.15], [3.19, -12.38, 6.94], [2.4, -10.31, 8.93], [1.6, -12.38, 11.06], [3.62, -10.41, 13.05], [-1.55, -0.13, 15.01], [1.89, -10.85, 17.15], [-1.59, -8.25, 6.94], [-2.38, -6.19, 8.93], [-3.18, -8.25, 11.06], [-1.13, -6.28, 13.07], [-1.57, -8.15, 15.29], [-2.81, -6.31, 17.39], [0.0, -4.12, 6.94], [-0.79, -2.06, 8.93], [-1.58, -4.12, 11.06], [0.43, -2.18, 13.1], [0.08, -3.96, 15.46], [-1.23, -1.46, 17.58], [-6.37, -12.38, 6.94], [-7.16, -10.31, 8.93], [-7.95, -12.38, 11.06], [-5.89, -10.46, 13.15], [-11.11, -0.09, 15.4], [-7.61, -10.44, 17.28], [1.6, -8.25, 6.94], [0.81, -6.19, 8.93], [0.01, -8.25, 11.06], [1.97, -6.25, 13.18], [1.69, -8.57, 15.14], [0.44, -6.48, 17.03], [-9.55, -4.12, 6.94], [-10.34, -2.06, 8.93], [-11.14, -4.12, 11.06], [-9.17, -2.21, 13.18], [-9.44, -4.39, 15.39], [-11.05, -2.28, 17.42], [-7.96, -8.25, 6.94], [-8.75, -6.19, 8.93], [-9.55, -8.25, 11.06], [-7.67, -6.36, 13.04], [-7.76, -8.56, 15.0], [-9.1, -6.94, 17.13], [-7.29, -11.33, 36.26], [1.79, -10.93, 35.95], [-1.52, -8.69, 35.77], [1.13, -8.23, 35.04], [0.2, -0.85, 34.3], [-8.77, -10.24, 34.19], [-0.78, -9.14, 33.08], [1.93, -8.72, 32.48], [-1.59, -6.32, 32.64], [3.53, -12.15, 32.2], [-11.98, -1.25, 30.5], [-0.93, -8.98, 30.15], [-7.41, -11.29, 28.97], [-1.13, -6.65, 28.62], [0.96, -8.12, 27.03], [-11.44, -1.63, 26.47], [2.6, -11.6, 26.43], [-7.45, -11.19, 25.96], [0.46, -10.01, 25.02], [-0.44, -7.16, 24.81], [3.51, -12.15, 23.85], [-6.54, -11.73, 23.38], [2.71, -9.36, 23.4], [-0.93, -9.03, 22.81], [1.23, -10.54, 21.27], [3.54, -12.08, 20.81], [0.97, -8.21, 19.73], [3.26, -9.69, 19.4], [-5.3, -8.24, 36.26], [-8.96, -7.83, 35.95], [0.47, -5.6, 35.77], [-9.62, -5.14, 35.04], [-5.77, -10.14, 34.3], [-6.78, -7.14, 34.19], [1.21, -6.04, 33.08], [-8.82, -5.62, 32.48], [0.4, -3.23, 32.64], [-7.22, -9.06, 32.2], [-5.21, -10.53, 30.5], [1.06, -5.89, 30.15], [-5.42, -8.2, 28.97], [0.86, -3.55, 28.62], [-9.79, -5.02, 27.03], [-4.67, -10.91, 26.47], [-8.15, -8.5, 26.43], [-5.46, -8.09, 25.96], [2.45, -6.92, 25.02], [1.55, -4.07, 24.81], [-7.25, -9.06, 23.86], [-4.56, -8.63, 23.38], [-8.05, -6.26, 23.39], [1.03, -5.93, 22.82], [-9.62, -7.44, 21.31], [-7.24, -8.97, 20.84], [-9.85, -5.06, 19.82], [-7.58, -6.58, 19.5], [-3.31, -5.14, 36.26], [-6.97, -4.74, 35.95], [-10.28, -2.5, 35.77], [-7.63, -2.04, 35.04], [-3.78, -7.04, 34.3], [-4.79, -4.05, 34.19], [-9.54, -2.95, 33.08], [-6.83, -2.53, 32.48], [-10.35, -0.13, 32.64], [-5.23, -5.96, 32.2], [-3.22, -7.44, 30.5], [-9.69, -2.79, 30.15], [-3.43, -5.1, 28.97], [-9.89, -0.46, 28.62], [-7.79, -1.93, 27.03], [-2.68, -7.82, 26.47], [-6.16, -5.41, 26.43], [-3.47, -5.0, 25.96], [-8.3, -3.82, 25.02], [-9.2, -0.97, 24.81], [-5.25, -5.96, 23.86], [-2.56, -5.55, 23.38], [-6.05, -3.16, 23.4], [-9.72, -2.83, 22.82], [-7.61, -4.32, 21.3], [-5.26, -5.88, 20.84], [-7.88, -1.95, 19.85], [-5.62, -3.54, 19.35], [-1.32, -2.05, 36.26], [-4.98, -1.64, 35.95], [-3.51, -11.79, 35.77], [-0.86, -11.33, 35.04], [-1.79, -3.95, 34.3], [-2.79, -0.95, 34.19], [-2.77, -12.23, 33.08], [-0.06, -11.81, 32.48], [-3.58, -9.42, 32.64], [-3.24, -2.87, 32.2], [-1.23, -4.34, 30.5], [-2.92, -12.08, 30.15], [-1.44, -2.01, 28.97], [-3.12, -9.74, 28.62], [-1.03, -11.21, 27.03], [-0.69, -4.72, 26.47], [-4.17, -2.31, 26.43], [-1.48, -1.9, 25.96], [-6.31, -0.72, 25.02], [-2.43, -10.26, 24.81], [-3.27, -2.88, 23.84], [-0.58, -2.44, 23.37], [-4.06, -0.09, 23.37], [-2.93, -12.13, 22.81], [-5.58, -1.32, 21.26], [-3.28, -2.87, 20.76], [-0.98, -11.35, 19.78], [-3.46, -0.48, 19.38]], "relaxed_positions_A": [[-3.18, -12.38, 6.94], [-3.97, -10.31, 8.93], [-4.77, -12.38, 11.06], [-2.67, -10.38, 13.22], [-8.02, -0.18, 15.42], [-4.39, -10.58, 17.5], [-6.37, -4.12, 6.94], [-7.16, -2.06, 8.93], [-7.95, -4.12, 11.06], [-5.85, -2.14, 13.02], [-6.17, -4.49, 14.79], [-7.26, -2.69, 17.01], [0.0, -12.38, 6.94], [-0.79, -10.31, 8.93], [-1.58, -12.38, 11.06], [0.52, -10.4, 13.05], [-4.75, -0.25, 15.02], [-1.27, -10.6, 16.86], [-4.77, -8.25, 6.94], [-5.56, -6.19, 8.93], [-6.36, -8.25, 11.06], [-4.18, -6.31, 13.19], [-4.72, -8.16, 15.73], [-5.84, -5.81, 17.37], [-3.18, -4.12, 6.94], [-3.97, -2.06, 8.93], [-4.77, -4.12, 11.06], [-2.64, -2.21, 13.11], [-3.03, -4.12, 15.46], [-4.21, -2.1, 17.22], [3.19, -12.38, 6.94], [2.4, -10.31, 8.93], [1.6, -12.38, 11.06], [3.7, -10.42, 13.05], [-1.59, -0.07, 15.09], [1.92, -10.79, 17.21], [-1.59, -8.25, 6.94], [-2.38, -6.19, 8.93], [-3.18, -8.25, 11.06], [-1.01, -6.23, 13.09], [-1.65, -8.08, 15.32], [-2.71, -6.2, 17.58], [0.0, -4.12, 6.94], [-0.79, -2.06, 8.93], [-1.58, -4.12, 11.06], [0.6, -2.14, 13.1], [0.02, -3.87, 15.49], [-1.16, -1.58, 17.59], [-6.37, -12.38, 6.94], [-7.16, -10.31, 8.93], [-7.95, -12.38, 11.06], [-5.73, -10.4, 13.16], [-11.14, -0.03, 15.4], [-7.55, -10.5, 17.39], [1.6, -8.25, 6.94], [0.81, -6.19, 8.93], [0.01, -8.25, 11.06], [2.12, -6.24, 13.22], [1.66, -8.51, 15.14], [0.43, -6.44, 17.05], [-9.55, -4.12, 6.94], [-10.34, -2.06, 8.93], [-11.14, -4.12, 11.06], [-9.05, -2.17, 13.23], [-9.46, -4.21, 15.42], [-10.94, -2.25, 17.46], [-7.96, -8.25, 6.94], [-8.75, -6.19, 8.93], [-9.55, -8.25, 11.06], [-7.57, -6.37, 13.05], [-7.74, -8.59, 15.0], [-9.13, -7.43, 17.38], [-7.24, -11.33, 36.32], [1.84, -10.93, 36.02], [-1.46, -8.69, 35.83], [1.18, -8.23, 35.1], [0.25, -0.85, 34.36], [-8.71, -10.24, 34.25], [-0.73, -9.14, 33.14], [1.98, -8.72, 32.54], [-1.54, -6.32, 32.7], [3.59, -12.15, 32.26], [-11.93, -1.25, 30.56], [-0.88, -8.98, 30.21], [-7.36, -11.29, 29.03], [-1.08, -6.65, 28.68], [1.02, -8.12, 27.09], [-11.38, -1.63, 26.53], [2.65, -11.6, 26.49], [-7.4, -11.19, 26.03], [0.51, -10.01, 25.08], [-0.39, -7.16, 24.88], [3.57, -12.16, 23.92], [-6.48, -11.75, 23.46], [2.76, -9.34, 23.44], [-0.87, -9.04, 22.87], [1.24, -10.51, 21.3], [3.59, -12.04, 20.89], [0.99, -8.19, 19.75], [3.32, -9.66, 19.45], [-5.25, -8.24, 36.32], [-8.91, -7.83, 36.02], [0.53, -5.6, 35.83], [-9.57, -5.14, 35.1], [-5.72, -10.14, 34.36], [-6.72, -7.14, 34.25], [1.26, -6.04, 33.14], [-8.77, -5.62, 32.54], [0.45, -3.23, 32.7], [-7.16, -9.06, 32.26], [-5.16, -10.53, 30.56], [1.11, -5.89, 30.21], [-5.36, -8.2, 29.03], [0.91, -3.55, 28.68], [-9.73, -5.02, 27.09], [-4.61, -10.91, 26.53], [-8.1, -8.5, 26.49], [-5.41, -8.09, 26.03], [2.5, -6.92, 25.08], [1.61, -4.07, 24.88], [-7.19, -9.08, 23.93], [-4.5, -8.65, 23.45], [-8.0, -6.25, 23.43], [1.1, -5.94, 22.87], [-9.6, -7.4, 21.31], [-7.22, -8.95, 20.97], [-9.78, -5.07, 19.74], [-7.5, -6.64, 19.55], [-3.26, -5.14, 36.32], [-6.92, -4.74, 36.02], [-10.22, -2.5, 35.83], [-7.57, -2.04, 35.1], [-3.73, -7.04, 34.36], [-4.73, -4.05, 34.25], [-9.49, -2.95, 33.14], [-6.78, -2.53, 32.54], [-10.3, -0.13, 32.7], [-5.17, -5.96, 32.26], [-3.17, -7.44, 30.56], [-9.64, -2.79, 30.21], [-3.37, -5.1, 29.03], [-9.84, -0.46, 28.68], [-7.74, -1.93, 27.09], [-2.62, -7.82, 26.53], [-6.11, -5.41, 26.49], [-3.42, -5.0, 26.03], [-8.25, -3.82, 25.08], [-9.14, -0.97, 24.88], [-5.19, -5.97, 23.93], [-2.5, -5.56, 23.45], [-6.0, -3.17, 23.41], [-9.65, -2.85, 22.87], [-7.57, -4.34, 21.27], [-5.22, -5.88, 20.91], [-7.84, -1.95, 19.85], [-5.52, -3.55, 19.4], [-1.27, -2.05, 36.32], [-4.93, -1.64, 36.02], [-3.46, -11.79, 35.83], [-0.81, -11.33, 35.1], [-1.74, -3.95, 34.36], [-2.74, -0.95, 34.25], [-2.72, -12.23, 33.14], [-0.01, -11.81, 32.54], [-3.53, -9.42, 32.7], [-3.18, -2.87, 32.26], [-1.18, -4.34, 30.56], [-2.87, -12.08, 30.21], [-1.38, -2.01, 29.03], [-3.07, -9.74, 28.68], [-0.97, -11.21, 27.09], [-0.63, -4.72, 26.53], [-4.11, -2.31, 26.49], [-1.43, -1.9, 26.03], [-6.26, -0.72, 25.08], [-2.38, -10.26, 24.88], [-3.22, -2.9, 23.92], [-0.52, -2.45, 23.44], [-4.0, -0.09, 23.4], [-2.86, -12.14, 22.87], [-5.53, -1.28, 21.25], [-3.23, -2.83, 20.83], [-0.94, -11.32, 19.78], [-3.39, -0.43, 19.44]], "largest_force_eV_per_A": 0.078}, "notes_on_the_results": {"warnings": ["The joined cell has rearranged, moving an atom of Sn in Sn by 1.3 Å, and another search could end elsewhere.", "In the joined cell, through much of the slab of Sn, some distances between neighbours have changed by about 0.3 Å beyond any strain, so it may no longer have the structure that is named."]}, "run_times": ["structure search with the learned potential PET-MAD and D3 (184 atoms): 219 s on 16 vCPUs (AMD EPYC).", "r²SCAN+rVV10 relaxation of a slab in our DFT code, 5 runs (72 to 184 atoms): 130 to 1,794 s each on 16 vCPUs (AMD EPYC).", "r²SCAN+rVV10 single point of a slab in our DFT code, 2 runs (184 atoms): 400 to 440 s each on 60 vCPUs (AMD EPYC).", "r²SCAN+rVV10 single point of a slab in our DFT code, 3 runs (72 to 112 atoms): 105 to 267 s each on 16 vCPUs (AMD EPYC)."]}